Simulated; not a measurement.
{"formula": "Mg2Pd8Bi", "space_group": "Immm", "property": "electric field gradients and quadrupole couplings", "method": {"name": "r²SCAN", "program": "our DFT code", "known_error": "In our tests on 74 crystals, 83 quadrupole couplings of various elements lay typically 10% from the measured ones, and within 25% four times in five, though small ones can be far off."}, "notes": ["The gradients are for atoms at rest. Vzz is the tensor's principal value of largest size. A coupling is the size of eQVzz/h, for the isotope's tabulated quadrupole moment Q (Stone, IAEA, INDC(NDS)-0833, 2021, and for Bi arXiv:2503.19488). A site's number counts its element's sites in the structure's order. The gradients are calculated with harder PAW data than usual, which can change the gradients at elements other than Bi by about a tenth.", "Spin–orbit coupling is left out, which can move the gradients at and beside Bi. In our tests it moved some heavy elements' by next to nothing, and Bi's in Bi₂Se₃ by over half."], "caution": "Some of these results are doubtful; see the notes after them.", "structure": {"cell": {"a": 4.527, "b": 5.926, "c": 13.671}, "sites": [["Mg", "4i", 0, 0, 0.1852], ["Pd", "4g", 0, 0.2289, 0], ["Pd", "4j", 0.5, 0, 0.3262], ["Pd", "8l", 0, 0.2674, 0.346], ["Bi", "2c", 0.5, 0.5, 0]], "relaxed_in": "r²SCAN", "starting_structure": "a calculated one from the Alexandria database"}, "values": {"sites": {"Mg": {"Vzz_1e21_V_per_m2": -0.38, "asymmetry": 0.14, "isotope": "25Mg", "quadrupole_coupling_size_MHz": 1.81, "highest_NQR_line_MHz": 0.54}, "Pd1": {"Vzz_1e21_V_per_m2": -3.72, "asymmetry": 0.92, "isotope": "105Pd", "quadrupole_coupling_size_MHz": 59.3, "highest_NQR_line_MHz": 15.9}, "Pd2": {"Vzz_1e21_V_per_m2": 1.59, "asymmetry": 0.29, "isotope": "105Pd", "quadrupole_coupling_size_MHz": 25.4, "highest_NQR_line_MHz": 7.5}, "Pd3": {"Vzz_1e21_V_per_m2": 2.57, "asymmetry": 0.64, "isotope": "105Pd", "quadrupole_coupling_size_MHz": 40.9, "highest_NQR_line_MHz": 11.5}, "Bi": {"Vzz_1e21_V_per_m2": 22.9, "asymmetry": 0.56, "Vzz_axis": "along a", "isotope": "209Bi", "quadrupole_coupling_size_MHz": 234, "highest_NQR_line_MHz": 38.0}}}, "ground_state": {"method": "r²SCAN", "program": "our DFT code", "energy_above_hull_meV_per_atom": 85, "magnetic_order": "none"}, "notes_on_the_results": {"notes": ["By Löwdin's projections, Bi's p orbital along the axis of Vzz holds 1.03 electrons, and the two across it 1.07 each on average. These counts move charge from anions to cations, so they compare only between sites with like neighbours, and to about 0.03 electron. In our tests an imbalance of under 0.2 electron followed the gradient poorly.", "The gradient at Pd1, Pd2 and Pd3 is what is left of large parts that cancel. In our repeats of gradients over 0.3 × 10²¹ V/m² that passed our other checks, our DFT code's and VASP's sizes differed by over a quarter at 3 of 36 sites of Pd and 12 of 55 of Pt.", "At Mg, Pd1, Pd2 and Pd3, a coarser mesh of k-points may change the gradient by up to a quarter, or by 0.04 × 10²¹ V/m² where it is small.", "Where the asymmetry is near 1, Vzz's sign and axis say little.", "The remaining notes are on the crystal's structure and ground state.", "Another structure of this formula, one from Alexandria in space group C2/m, lies 59 meV per atom below the crystal."]}, "run_times": {"this_property": ["Our DFT code, r²SCAN single point with electric field gradients (11 atoms, 1,125 k-points, 800 eV cutoff): 58 s on 16 vCPUs (Intel Xeon).", "Our DFT code, r²SCAN single point with electric field gradients (11 atoms, 480 k-points, 800 eV cutoff): 2.2 min on 4 vCPUs (Intel Xeon).", "Our DFT code, r²SCAN single point (11 atoms, 480 k-points): 49 s on 4 vCPUs (Intel Xeon).", "Together these used 27 vCPU-minutes."]}}